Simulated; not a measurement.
{"step": "Ta(HCl)N* → TaN* + HCl*", "face": "ε-TaN(10-11)", "about": "Part of a network of reactions for the thermal atomic layer deposition of TaN on itself. The slab was cut from the crystal at rev-vdW-DF2's lattice (a = 5.210, c = 2.913 Å), and is 9.2 Å thick, with its lowest 58% of atoms held and N outermost. In rev-vdW-DF2 it had the lowest surface energy of 12 endings with the film's own formula, of 4 low-index faces that aren't polar, each in its smallest cell. In rev-vdW-DF2's tests of this slab with Cl, CO and an adatom, a finer k-mesh than the energies' moved an energy of adsorption by up to 0.02 eV (0.7%), a wider cell (where the site was the same) by 0.006 eV (0.3%), and more held layers by 0.03 eV (1.1%), where the percentages are of those energies' mean size. Vibrations are taken on a rigid slab, so by the reduced mass the stretch of a bond to one of its N, other than H's, can be a quarter or more too low. The film is taken to be this form of the crystal, though it may grow in another, or be amorphous.", "method": "Plane-wave PAW DFT in our DFT code. rev-vdW-DF2 made the structures and vibrations, from starts that learned potentials proposed, and r²SCAN+rVV10, optB88-vdW and RPBE are single points on those structures. optB88-vdW is close kin to rev-vdW-DF2, so their agreement shows little, and RPBE has no dispersion, so it binds large fragments too weakly. A star marks what is adsorbed. Each fragment is alone in its cell on a clean face, where a film that grows is crowded and rough. Energies are electronic, with no zero-point energy unless they say so. The slab is Ta48N48, with its lowest 56 atoms held, in a cell of 1.12 nm² by 27.5 Å, with a dipole correction. Its k-mesh is 2×2 shifted for structures and 3×3 shifted for energies, which are extrapolated from a Gaussian smearing of 0.2 eV. Each energy had a search for lower electronic states. rev-vdW-DF2's also tested for a magnet, and the other methods have spin only where it found one. Wavenumbers are with the slab held still, so by the reduced mass the stretch of a bond to one of its atoms is too low, by up to about half where that atom is much the lighter. Reactants and products are each at their lowest found, and apart, from runs that aren't among those timed here. Atoms count as bonded within 1.22 times the sum of their covalent radii plus 0.1 Å, and hollows of different stacking aren't told apart.", "search": "The learned potential PET-MAD began 36 scans and 80 guesses with the bonds half made, and refined the lowest, which it also tried at 24 other places. Another learned potential climbed from 32 copies of the lowest tops. DFT tried 3 of the lowest paths, and a lower one may exist. Moves between sites and conformers are taken to be faster than the step. One calculator jumped between all these structures, which is the likely cause of any warning on its trajectory's energy.", "known_errors": ["Against 15 barriers of small molecules on Ru, Rh, Ir and NiAl, derived from measurements (three are those of functionals that match molecular beams, one of them RPBE), the mean absolute error was 0.41 eV (46% of the mean size) in rev-vdW-DF2, 0.50 (55%) in r²SCAN+rVV10, 0.35 (39%) in optB88-vdW and 0.16 (18%) in RPBE. On average rev-vdW-DF2 put the 7 from the gas 0.56 eV (77%) too low, the 5 splittings on the surface 0.29 eV (31%) too low and the 3 recombinations 0.28 eV (22%) too high. In rev-vdW-DF2, 29 differences between them of over 0.2 eV (0.87 on average) were 58% off, and 86% had the right sign. So rev-vdW-DF2 missed our pass mark (0.2 eV and 25%, with differences under 50% off and 85% right in sign). RPBE met it. Trends between faces are barely tested. No measured case had a halogen, a precursor or a large ligand, or was on Mo or a silicide.", "In all 26 whole reactions that were checked against tabulated enthalpies (of metal halides, carbonyls and RuO₄), all four methods put the way from the gaseous precursor to the film too far uphill, by a mean 1.6 to 1.9 eV a molecule (47% to 57% of the mean size). Their spread doesn't show this error, and how it's shared among the steps is unknown.", "A random 162 steps were searched again on PET-MAD alone, about three times as hard and from another seed. In rev-vdW-DF2 its top was over 0.1 eV lower (about 14% of a typical barrier) in 24, and that much higher in 11. Only 10 of the lower ones were converged saddles that lead to the products, and those were at most 0.5 eV lower.", "As a test of the program alone, VASP made r²SCAN+rVV10 single points on the same structures for 1099 steps of smaller fragments without spin. Its barriers differed from our DFT code's by a mean 0.004 eV (0.6% of their mean size), and by at most 0.03."], "outcome": "On the lowest proposed path DFT couldn't converge this step's saddle, so the barrier is only an estimate, which may be too high or too low. The top is no stationary point: DFT relaxed it with its reacting coordinates held where PET-MAD's path was highest, and with springs on any other bond within the adsorbate that was about to part. ", "in_rev-vdW-DF2": {"apart": {"Ta(HCl)N*": "Ta to 1 N and 4 Ta; N to 2 Ta", "TaN*": "Ta to 1 N and 4 Ta; N to 2 Ta"}, "at_the_top": {"bonds_to_the_slab_Å": {"Ta1–N(s)": [2.14], "Ta1–Ta(s)": [2.66, 2.87, 3.12, 3.13], "N4–Ta(s)": [2.07, 2.21]}, "own_bonds_Å": {"Cl2–H3": 1.31, "Ta1–N4": 1.89}, "bader_charge_e": -0.56, "bader_charges_e": {"Ta1": 0.94, "Cl2": -0.33, "H3": 0.28, "N4": -1.46}, "work_function_eV": {"clean": 4.28, "with_it": 4.05}, "d_band_centre_of_the_bonded_atoms_when_clean_eV": 0.9, "largest_move_of_a_slab_atom_Å": 0.25, "wavenumbers_cm-1": "46i 23i 58 100 130 167 177 330 348 510 728 2542", "structure_Å": "Ta1 0.00 0.00 1.17; Cl2 2.72 1.13 2.76; H3 2.57 2.20 2.01; N4 -1.34 1.29 0.85; Ta(s) 0.94 0.19 -1.32; Ta(s) -2.51 0.22 -0.68; Ta(s) -0.46 2.65 -0.44; Ta(s) -0.47 -2.29 -0.51; N(s) 1.31 -1.35 0.15"}}, "notes": ["HCl* has no energy, as it relaxed to Cl* + H*."], "doubts": ["Some of these results are doubtful; see the notes after them."], "notes_on_the_results": {"doubts": ["No minimum was found for HCl on this face, so the barrier leaves out the products. With HCl as a gas they lie 0.53 eV above the reactants in rev-vdW-DF2, and 0.44 eV above this top, so freeing it takes at least that much more."]}, "run_times": ["a search for a fragment's poses with the learned potential PET-MAD (100 atoms): 781 s on 16 vCPUs (Intel Xeon).", "a search for a step's saddles with the learned potential PET-MAD (100 atoms): 4,338 s on 16 vCPUs (AMD EPYC).", "rev-vdW-DF2 search for a saddle and its ends in our DFT code, with the learned potential PET-MAD choosing the steps (100 atoms): 2,936 s on 16 vCPUs (AMD EPYC).", "rev-vdW-DF2 relaxation of a slab in our DFT code (96 atoms): 72 s on 16 vCPUs (AMD EPYC).", "rev-vdW-DF2 single point on a slab in our DFT code, with a search for lower electronic states, 3 runs (96 to 100 atoms): 88 to 1,869 s each on 16 vCPUs (AMD EPYC, Intel Xeon).", "r²SCAN+rVV10 single point on a slab in our DFT code, with a search for lower electronic states, 2 runs (96 to 100 atoms): 280 to 833 s each on 16 vCPUs (AMD EPYC, Intel Xeon).", "optB88-vdW single point on a slab in our DFT code, with a search for lower electronic states, 2 runs (96 to 100 atoms): 120 to 127 s each on 16 vCPUs (AMD EPYC, Intel Xeon).", "RPBE single point on a slab in our DFT code, with a search for lower electronic states, 2 runs (96 to 100 atoms): 100 to 103 s each on 16 vCPUs (AMD EPYC, Intel Xeon).", "searches for saddles and their ends with a learned potential, and not DFT (100 atoms): 31 s on one shared H100.", "rev-vdW-DF2 force constants of an adsorbate by finite differences in our DFT code (100 atoms): 1,149 s on 16 vCPUs (Intel Xeon)."]}